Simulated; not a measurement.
{"formula": "CsAgZnI4", "space_group": "P2_1/m", "property": "electric field gradients and quadrupole couplings", "method": {"name": "r²SCAN+rVV10", "program": "dft", "known_error": "In our tests on 74 crystals, 83 quadrupole couplings of various elements lay typically 10% from the measured ones, and within 25% four times in five, though small ones can be far off."}, "notes": ["The gradients are for atoms at rest. Vzz is the tensor's principal value of largest size. A coupling is the size of eQVzz/h, for the isotope's tabulated quadrupole moment Q (Stone, IAEA, INDC(NDS)-0833, 2021). A site's number counts its element's sites in the structure's order.", "Spin–orbit coupling is left out, which can move the gradients at and beside I. In our tests it moved some heavy elements' by next to nothing, and Bi's in Bi₂Se₃ by over half.", "The remaining notes are on the crystal's structure and ground state.", "r²SCAN+rVV10 puts Cu's and Ag's filled d levels too high, so such a compound's gap is typically 1 to 2 eV too narrow, and can close.", "With spin–orbit coupling a gap in r²SCAN+rVV10 is usually too narrow, so it needn't be nearer the real one than the gap without."], "caution": "Some of these results are doubtful; see the notes after them.", "values": {"sites": {"Cs": {"Vzz_1e21_V_per_m2": -1.93, "asymmetry": 0.13, "isotope": "133Cs", "quadrupole_coupling_size_MHz": 0.16, "highest_NQR_line_MHz": 0.034}, "Ag": {"Vzz_1e21_V_per_m2": -6.71, "asymmetry": 0.97}, "Zn": {"Vzz_1e21_V_per_m2": 2.08, "asymmetry": 0.44, "isotope": "67Zn", "quadrupole_coupling_size_MHz": 6.12, "highest_NQR_line_MHz": 1.77}, "I1": {"Vzz_1e21_V_per_m2": -37.6, "asymmetry": 0.57, "Vzz_axis": "along b", "isotope": "127I", "quadrupole_coupling_size_MHz": 625, "highest_NQR_line_MHz": 178}, "I2": {"Vzz_1e21_V_per_m2": 23.7, "asymmetry": 0.48, "Vzz_axis": "towards a neighbouring Zn", "isotope": "127I", "quadrupole_coupling_size_MHz": 395, "highest_NQR_line_MHz": 114}, "I3": {"Vzz_1e21_V_per_m2": -27.7, "asymmetry": 0.87, "Vzz_axis": "at 88° to its shortest bond (to Zn)", "isotope": "127I", "quadrupole_coupling_size_MHz": 461, "highest_NQR_line_MHz": 125}}}, "structure": {"cell": {"a": 6.908, "b": 8.163, "c": 10.147, "beta": 107.32}, "sites": [["Cs", "2e", 0.2523, 0.25, 0.0714], ["Ag", "2e", 0.2884, 0.25, 0.635], ["Zn", "2e", 0.824, 0.25, 0.68], ["I", "2e", 0.522, 0.25, 0.456], ["I", "2e", 0.666, 0.25, 0.8904], ["I", "4f", 0.0617, -0.0059, 0.7152]], "relaxed_in": "r²SCAN+rVV10", "starting_structure": "a calculated one from the Alexandria database"}, "ground_state": {"method": "r²SCAN+rVV10", "program": "dft", "energy_above_hull_meV_per_atom": 27, "magnetic_order": "none"}, "notes_on_the_results": {"notes": ["By Löwdin's projections, I1's p orbital along the axis of Vzz holds 1.97 electrons, and the two across it 1.75 each on average; I2's p orbital along the axis of Vzz holds 1.75 electrons, and the two across it 1.86 each on average; I3's p orbital along the axis of Vzz holds 1.91 electrons, and the two across it 1.78 each on average. These counts move charge from anions to cations, so they compare only between sites with like neighbours, and to about 0.03 electron. In our tests such counts followed large changes of a gradient, but not always those of about 10%.", "Where the asymmetry is near 1, Vzz's sign and axis say little.", "The remaining notes are on the crystal's structure and ground state.", "The crystal's relaxation moved far from the starting structure."]}, "run_times": {"this_property": ["r²SCAN+rVV10 single point with electric field gradients (14 atoms, 72 k-points): 15 s on 16 vCPUs (Intel Xeon).", "r²SCAN+rVV10 single point (14 atoms, 72 k-points): 29 s on 16 vCPUs (Intel Xeon).", "Together these used 12 vCPU-minutes."]}}